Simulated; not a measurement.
{"formula": "Mg3Rh4Sn", "space_group": "P4/mmm", "property": "optical response and colour of a metal", "method": {"name": "r²SCAN", "program": "dft", "known_error": "In our tests on 21 metals, its reflectance near 633 nm missed the measured one by 4 percentage points in the median, but by 19 to 28 in copper, TiN and AuAl₂, and in an earlier test by 38 in VN."}, "notes": ["The spectrum is that of independent particles, without local fields or spin–orbit coupling. The free electrons' damping isn't calculated, but taken as 0.1 eV. The transitions between bands are smeared by 0.1 eV, and their lifetimes, which would smooth peaks and dips, are left out.", "A reflectance is a flat surface's at normal incidence, and the colour is that of its mirror reflection in daylight. They and ε are means over polarisations. The film is free-standing and has that mean ε, and the sunlight is AM1.5G. The sphere is far smaller than the wavelength, and a value for a range is a mean over photon energy.", "The lowest plasmon is taken as the first energy at which ε₁ rises through zero with an ε₂ under 2, or under 5 if that zero is sharp. The strongest peak of energy loss can lie far higher. Over 8 eV ε₁ often grazes zero, so the plasmon can be many eV wide, and another zero could have counted. Its energy hasn't been tested against measurement."], "structure": {"cell": {"a": 4.405, "c": 6.226}, "sites": [["Mg", "1a", 0, 0, 0], ["Mg", "1b", 0, 0, 0.5], ["Mg", "1c", 0.5, 0.5, 0], ["Rh", "4i", 0, 0.5, 0.2503], ["Sn", "1d", 0.5, 0.5, 0.5]], "relaxed_in": "r²SCAN", "starting_structure": "a calculated one from the Open Quantum Materials Database"}, "values": {"unscreened_plasma_energy_of_free_electrons_eV": 5.63, "least_unscreened_plasma_energy_over_polarisations_eV": 5.57, "polarisation_of_plasmon_and_onset": "none, as they are those of the mean ε", "lowest_plasmon_eV": 17.11, "interband_onset_eV": null, "reflectance_percent": {"450 nm": 50, "550 nm": 55, "633 nm": 55, "650 nm": 56}, "permittivity_at_633_nm": {"ε1": -3.4, "ε2": 17}, "interband_ε2": {"0.5 eV": 20, "0.75 eV": 19, "1 eV": 19, "1.25 eV": 19, "1.5 eV": 20, "2 eV": 16, "3 eV": 9.9, "5 eV": 7.5}, "plasmonic_quality_−ε1/ε2_at_633_nm": 0.2, "colour_CIELAB": {"L*": 79, "a*": -1, "b*": 4, "C*": 4}, "sunlight_absorbed_by_an_opaque_piece_percent": 40, "daylight_through_a_10_nm_film_percent": 28, "width_of_hyperbolic_range_eV": 0.0, "absorption_of_a_small_sphere_in_water_um2_per_um3": {"400 to 700 nm": 21, "700 to 1350 nm": 6.8}, "mean_interband_ε2_from_800_to_2500_nm": 19}, "ground_state": {"method": "r²SCAN", "program": "dft", "energy_above_hull_meV_per_atom": 0, "magnetic_order": "none"}, "notes_on_the_results": {"notes": ["The free electrons' plasma energy is 5.63 eV (5.7 across c and 5.6 along c). The mean ε₁ first rises through zero at 3.95 eV, but with an ε₂ of 5.5 that is too damped to count as a plasmon. The lowest zero that is sharp, or has little loss, is the plasmon at 17.11 eV.", "Up to 8 eV, the mean ε₂ of the transitions between bands has a local peak of 7.5 at 5.0 eV. It is already over 1 at 0.3 eV, the lowest energy that is looked at, so no onset is given. A clear window, in which it stays under 1 just above the plasmon, is looked for only where the plasmon lies under 5 eV.", "At 633 nm, depending on the polarisation, it reflects 56% across c and 54% along c, a contrast of 2 points.", "Between 0.5 and 5 eV, a small sphere of it in water absorbs with its most prominent peak at 3.72 eV, where its cross-section for each volume is 59 μm² per μm³ and ε is −1.0 + 5.6i for the polarisation that absorbs most. The sphere's plasmon needs ε₁ near −3.5 and a small ε₂.", "From 5.20 eV to 5.51 eV, ε₁ is negative for one polarisation and positive for another, and that is the widest of several such stretches. But to count as hyperbolic it has to be larger in size than ε₂ in both, and no such range is 0.05 eV wide. Within that stretch it comes nearest at 5.28 eV, where ε is −0.40 + 6.7i across c and 0.36 + 6.7i along c."]}, "run_times": {"this_property": ["r²SCAN single point with independent-particle optics (8 atoms, 490 k-points, 245-point k-mesh for the optics, 115 bands, k·p interpolation between the k-points): 65 s on 4 vCPUs (AMD EPYC)."]}}